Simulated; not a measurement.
{"formula": "Na3BiMg2O6", "space_group": "C2/m", "property": "effective masses", "method": {"name": "r²SCAN without spin–orbit coupling or phonons, as the bare bands' conductivity masses, averaged over each edge's carriers at 300 K", "program": "The DFT code and BoltzTraP2 26.3.1", "known_error": "We have no test on bands as narrow as its holes', whose masses depend strongly on the functional, and whose real carriers often hop as small polarons, while in our tests the electrons' masses of 12 semiconductors were 8% off HSE06's."}, "notes": ["A carrier's mass is the harmonic mean over directions.", "The distance to the next band is the least at one k-point, among the states within 0.1 eV of the edge.", "Spin–orbit coupling on its heavy atoms can change the masses markedly.", "Coordinates of k are in the reciprocal axes of the conventional cell.", "The remaining notes are on the crystal's structure and ground state.", "The gap in r²SCAN is typically 20 to 30% too narrow, by our tests."], "values": {"electron_mass_mₑ": 0.5, "electron_masses_by_direction_mₑ": {"at 5° from a": 0.45, "along b": 0.46, "at 5° from the normal to the ab plane": 0.61}, "electron_density_of_states_mass_mₑ": 0.48, "effective_density_of_conduction_states_at_300_K_per_cm3": 8.5e+18, "conduction_bottom_at": "Γ", "distance_to_the_next_conduction_band_eV": 4.42, "hole_mass_mₑ": 4.9, "hole_masses_by_direction_mₑ": {"at 7° from c": 3.7, "at 7° from the normal to the bc plane": 5.3, "along b": 6.5}, "hole_density_of_states_mass_mₑ": 8.2, "effective_density_of_valence_states_at_300_K_per_cm3": 5.9e+20, "valence_top_at": "zone-boundary point k = (0, 1, 0)", "distance_to_the_next_valence_band_eV": 0.0}, "structure": {"cell": {"a": 5.426, "b": 9.402, "c": 5.7, "beta": 108.42}, "sites": [["Na", "2a", 0, 0, 0], ["Na", "4g", 0, 0.3278, 0], ["Bi", "2d", 0, 0.5, 0.5], ["Mg", "4h", 0, 0.1664, 0.5], ["O", "4i", 0.2395, 0, 0.7088], ["O", "8j", 0.2346, 0.3348, 0.7085]], "relaxed_in": "r²SCAN", "starting_structure": "a calculated one from the Materials Cloud three-dimensional crystals database, as copied in the data set Massive Atomic Diversity"}, "ground_state": {"method": "r²SCAN", "program": "dft", "energy_above_hull_meV_per_atom": 0, "magnetic_order": "none"}, "run_times": {"this_property": ["r²SCAN single point with band energies, 5 runs (12 atoms, 80 k-points): from 7 s (bands at 272 k-points) to 15 s (bands at 320 k-points) on 16 vCPUs (AMD EPYC), summing to 49 s.", "BoltzTraP2, band interpolation and Boltzmann transport (12 atoms, 8 bands, 661 irreducible k-points): 11 s on 4 vCPUs (AMD EPYC).", "Together these used 14 vCPU-minutes."]}}